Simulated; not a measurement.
{"formula": "La3Ni7Au2", "space_group": "R-3m", "property": "optical response and colour of a metal", "method": {"name": "r²SCAN", "program": "dft", "known_error": "In our tests on 21 metals, its reflectance near 633 nm missed the measured one by 4 percentage points in the median, but by 19 to 28 in copper, TiN and AuAl₂, and in an earlier test by 38 in VN."}, "notes": ["The spectrum is that of independent particles, without local fields or spin–orbit coupling. The free electrons' damping isn't calculated, but taken as 0.1 eV. The transitions between bands are smeared by 0.1 eV, and their lifetimes, which would smooth peaks and dips, are left out.", "A reflectance is a flat surface's at normal incidence, and the colour is that of its mirror reflection in daylight. They and ε are means over polarisations. The film is free-standing and has that mean ε, and the sunlight is AM1.5G. The sphere is far smaller than the wavelength, and a value for a range is a mean over photon energy. The dip is the lowest clear local minimum from 390 to 750 nm, and its place is only rough.", "r²SCAN misplaces the f levels of La, so the transitions from or to them are unreliable.", "The lowest plasmon is taken as the first energy at which ε₁ rises through zero with an ε₂ under 2, or under 5 if that zero is sharp. The strongest peak of energy loss can lie far higher. Over 8 eV ε₁ often grazes zero, so the plasmon can be many eV wide, and another zero could have counted. Its energy hasn't been tested against measurement."], "structure": {"cell": {"a": 5.213, "c": 25.259}, "sites": [["La", "3a", 0, 0, 0], ["La", "6c", 0, 0, 0.1391], ["Ni", "3b", 0, 0, 0.5], ["Ni", "18h", 0.1653, 0.8347, 0.4197], ["Au", "6c", 0, 0, 0.3327]], "relaxed_in": "r²SCAN", "starting_structure": "a calculated one from the Alexandria database"}, "values": {"unscreened_plasma_energy_of_free_electrons_eV": 2.5, "least_unscreened_plasma_energy_over_polarisations_eV": 2.08, "polarisation_of_plasmon_and_onset": "along c", "lowest_plasmon_eV": 9.27, "interband_onset_eV": null, "reflectance_percent": {"450 nm": 53, "550 nm": 54, "633 nm": 58, "650 nm": 58}, "permittivity_at_633_nm": {"ε1": -1.8, "ε2": 23}, "dip_in_reflectance": {"wavelength_nm": 400, "reflectance_percent": 51}, "interband_ε2": {"0.5 eV": 80, "0.75 eV": 48, "1 eV": 46, "1.25 eV": 39, "1.5 eV": 30, "2 eV": 22, "3 eV": 15, "5 eV": 6.7}, "plasmonic_quality_−ε1/ε2_at_633_nm": 0.08, "colour_CIELAB": {"L*": 79, "a*": 2, "b*": 2, "C*": 3}, "sunlight_absorbed_by_an_opaque_piece_percent": 40, "daylight_through_a_10_nm_film_percent": 22, "width_of_hyperbolic_range_eV": 0.0, "absorption_of_a_small_sphere_in_water_um2_per_um3": {"400 to 700 nm": 14, "700 to 1350 nm": 4.1}, "mean_interband_ε2_from_800_to_2500_nm": 46}, "ground_state": {"method": "r²SCAN", "program": "dft", "energy_above_hull_meV_per_atom": 111, "magnetic_order": "none"}, "notes_on_the_results": {"notes": ["The free electrons' plasma energy is 2.50 eV (2.1 across c and 3.2 along c). The plasmon is given for light polarised along c, where the crystal conducts best. That polarisation's ε₁ first rises through zero at 0.78 eV, but with an ε₂ of 58 that is too damped to count as a plasmon. The lowest zero that is sharp, or has little loss, is the plasmon at 9.27 eV.", "For light polarised along c, the ε₂ of the transitions between bands is already over 1 at 0.3 eV, the lowest energy that is looked at, so no onset is given. A clear window, in which it stays under 1 just above the plasmon, is looked for only where the plasmon lies under 5 eV.", "At 633 nm, by axis, ε is 1.6 + 24i across c and −8.4 + 21i along c. Depending on the polarisation, it reflects 56% across c and 63% along c, a contrast of 8 points by the unrounded values.", "The absorption of a small sphere of it in water has no strong, clear peak between 0.5 and 5 eV, but rises to 80 μm² per μm³ by 5 eV. The sphere's plasmon needs ε₁ near −3.5 and a small ε₂.", "From 0.89 eV to 2.35 eV, ε₁ is negative for one polarisation and positive for another, and that is the widest of several such stretches. But to count as hyperbolic it has to be larger in size than ε₂ in both, and no such range is 0.05 eV wide. Within that stretch it comes nearest at 1.17 eV, where ε is 9.6 + 37i across c and −12 + 46i along c."]}, "run_times": {"this_property": ["r²SCAN single point with independent-particle optics (12 atoms, 338 k-points, 169-point k-mesh for the optics, 232 bands, k·p interpolation between the k-points): 5.4 min on 4 vCPUs (Intel Xeon)."]}}